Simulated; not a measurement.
{"formula": "Zr5Ir", "space_group": "C2/m", "property": "relaxed structure and formation energy", "method": {"name": "r²SCAN", "program": "dft", "known_error": "On alloys and other crystals with few anions or none in our tests, it missed measured formation enthalpies by 0.05 eV per atom and volumes by 1.5% on average. Its competing phases and elements may have used any of our builds. Put on one zero, their energies agreed within 0.13 meV per atom in nine of ten, but about one magnetic run in fifty ended in another state."}, "notes": ["A learned potential took the relaxation's first steps, and DFT finished it. No distortion of lower symmetry was looked for, except any that an order of spins or orbitals brings, so the crystal may be unstable against one.", "The values with spin–orbit coupling rest on a further run, with no atom moved. All the others leave it out.", "The hull is built from a list of measured and predicted phases of these elements, in the same method. Most of those were relaxed by a learned potential and then loosely by DFT, which in a few left the potential's cell as it was.", "In our tests the cohesive energies of 22 transition metals missed by 0.4 eV per atom on average, and a compound carries its elements' errors in proportion.", "The states at the Fermi level are averaged over about 0.1 eV.", "A label such as Zr1 counts that element's sites, in the structure's order.", "The formation energy is relative to ω-Zr (lower in r²SCAN than its usual form) and fcc Ir.", "Our list of phases has no other structure of this formula, so none was compared."], "values": {"formation_energy_eV_per_atom": -0.308, "energy_above_hull_meV_per_atom": 75, "cohesive_energy_eV_per_atom": 6.24, "band_gap_eV": 0.0, "states_at_fermi_level_per_eV_per_atom": 1.13, "unenhanced_sommerfeld_coefficient_mJ_per_K2_per_mol_of_atoms": 2.67, "density_g_per_cm3": 8.45, "volume_Å3_per_atom": 21.23, "magnetic_order": "none", "formation_energy_with_spin_orbit_eV_per_atom": -0.305, "band_gap_with_spin_orbit_eV": 0.0, "states_at_fermi_level_with_spin_orbit_per_eV_per_atom": 1.13, "dimensions_of_bonding": 3, "is_polar": false, "nearest_neighbours_Å": {"Zr–Ir": 2.77, "Zr–Zr": 3.04}, "neighbours": {"Zr1": "12 Zr at 3.06 to 3.42 Å", "Zr2": "2 Ir at 2.95 Å and 11 Zr at 3.14 to 3.42 Å", "Zr3": "2 Ir at 2.77 Å and 10 Zr at 3.04 to 3.37 Å", "Ir": "8 Zr (4 at 2.77 and 4 at 2.95 Å)"}, "shortest_distances_of_other_pairs_Å": {"Ir–Ir": 3.37}, "lowest_mixture_of_other_formulas": [{"formula": "Zr2Ir", "space_group": "Pnma", "share_of_atoms": 0.5, "formation_energy_eV_per_atom": -0.765, "structure_is_from": "Alexandria"}, {"formula": "Zr", "share_of_atoms": 0.5}], "energy_above_that_mixture_meV_per_atom": 75}, "structure": {"cell": {"a": 10.978, "b": 3.367, "c": 7.326, "beta": 109.82}, "sites": [["Zr", "2a", 0, 0, 0], ["Zr", "4i", 0.3311, 0, 0.1856], ["Zr", "4i", 0.3537, 0, 0.6448], ["Ir", "2c", 0, 0, 0.5]], "relaxed_in": "r²SCAN", "before_relaxation": {"source": "a calculated one from the Alexandria database", "space_group": "C2/m", "cell": {"a": 10.979, "b": 3.382, "c": 7.301, "beta": 109.84}, "sites": [["Zr", "2a", 0, 0, 0], ["Zr", "4i", 0.3326, 0, 0.1865], ["Zr", "4i", 0.351, 0, 0.6477], ["Ir", "2c", 0, 0, 0.5]]}}, "notes_on_the_results": {"notes": ["No lower state came from starting with parallel or opposed spins."]}, "run_times": {"relaxation_and_ground_state": ["The learned potential PET-MAD, first guess at the structure, which DFT may not use (6 atoms): 15 s on 4 vCPUs (AMD EPYC).", "r²SCAN single point, 17 runs (6 atoms): from 10 s (288 k-points, light settings) to 29 s (288 k-points, spin-polarised, light settings) on 4 vCPUs (AMD EPYC), summing to 5.4 min.", "r²SCAN single point, 2 runs (12 atoms, 144 k-points, spin-polarised, light settings): 9 to 14 s each on 16 vCPUs (AMD EPYC).", "r²SCAN relaxation (6 atoms, 288 k-points, 8 steps): 14 s on 16 vCPUs (AMD EPYC).", "r²SCAN single point with band energies (6 atoms, 392 k-points, bands at 451 k-points): 11 s on 16 vCPUs (AMD EPYC).", "r²SCAN single point with density of states (6 atoms, 180 k-points, 1,440-point k-mesh for the density of states): 9 s on 16 vCPUs (AMD EPYC).", "r²SCAN+SOC single point with density of states (6 atoms, 180 k-points, 1,440-point k-mesh for the density of states): 30 s on 16 vCPUs (AMD EPYC).", "Together these used 46 vCPU-minutes."]}}